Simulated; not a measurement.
{"film": "amorphous In–Ga–Zn oxide (In:Ga:Zn = 2:2:1)", "defect": "one added H", "series": "Added H atoms in amorphous In–Ga–Zn oxide (In:Ga:Zn = 2:2:1), from site to site", "method": "Plane-wave PAW DFT in our DFT code, at the one k-point (¼, ¼, ¼) and at the film's own fixed lattice. r²SCAN found the structures, with the middle of a smooth cutoff at 330 eV in the searches and then at 540 eV. HSE06, DD-PBE0 and HISS are single points at those structures, at 510 eV. DD-PBE0 has 1/ε∞ = 0.278 of exact exchange, by the film's calculated ε∞, and HISS is a double range-separated hybrid. An even number of electrons was relaxed without spin, and then tested for a lower magnetic state in r²SCAN, but in the hybrids only at saddles with a narrow gap. \"HSE06, relaxed\" is no single point, but has each structure converged again in HSE06. At each charge DFT relaxed starting structures about the site, and for a full shell that stayed there a learned potential proposed more. The lowest form at the site was taken, which needn't be the lowest in the cell. Where hops were searched, it then settled, step by step, into any lower minimum that it reaches with its electrons kept, either over less than 0.2 eV or, if that minimum is no hop away, by a way no higher than its lowest hop. Values are for the settled form unless they say otherwise. H was searched throughout one sphere, of radius 3.5 Å about an O, so its forms lie at different places. At +1 it's a hydroxyl. At −1 it was searched as H⁻ on metal, and separately as a hydroxyl beside two electrons that metals trap within 4.2 Å of the H, and a level takes the lower of those in each method unless it says otherwise. That second search mostly began by drawing two metals together as the O between them made way. It had no learned potential, hops or settling, so how fast its form arises is unknown, and charge 0 wasn't started from it. A formation energy has the Fermi level at the conduction edge, counts O from ½O₂ and H from ½H₂ at rest, and has Kumagai and Oba's correction for a charge's images. A level (q/q′) is the Fermi level at which those charges tie. Levels are counted from the same method's conduction edge in the perfect cell, with its atoms at rest, so a negative one is in the gap and a positive one in the band. That edge is at Γ, from a 2×2×2 mesh. Electrons that spread over more than a quarter of the atoms are the band's, and give no value. Atoms' shares and charges, lengths and harmonic wavenumbers are r²SCAN's. A free energy adds the ideal gas and three modes for each atom that comes or goes, and no other change in the film's vibrations or edges. To see whether the glass itself had relaxed, each full shell's form was undone, with any missing O put back in the best of up to 25 holes. A form one hop away wasn't, and may include such a gain. It's the end of one of the lowest few hops, and others may end lower. In, Ga and Zn count as bonded to O within 2.65, 2.35 and 2.5 Å, and to H within 2.45, 2.2 and 2.25. A bond to O is broken or made if it passes that by 0.15 Å on both sides. Coordinates are in Å from the O, the vacant site, the H or the middle of two H.", "film's_making": "The film is modelled by 8 cubic, periodic and stoichiometric cells of 168 atoms, with no surface and no hydrogen of their own. A learned potential cooled each from a melt, at 10 K/ps from 1,900 to 700 K, at no pressure. r²SCAN relaxed the cells to zero pressure, though a cube keeps a shear stress of about 1 GPa, and aged them: it put a vacancy (neutral, and +2) or a proton at each O, or a hydride beside each metal atom, relaxed, undid that and relaxed again, and kept any form that was over 0.04 eV lower with no O–O or metal–metal bond. A wider search can still find lower ones. A sputtered or ALD film isn't made so, and its structure may differ.", "known_errors": "At 34 sites r²SCAN's search was repeated with twice the effort and another seed. Of their 60 forms, 49 kept their energy within 0.05 eV. Seven came out lower, by up to 0.4 eV (about 30% of r²SCAN's gap), and four higher, by up to 0.75. Forms in five compositions were relaxed again in cells eight times as large, in r²SCAN at the lower cutoff and with no new search. Some bare vacancies then gave their electrons to the band, and fell by 0.4 to 1.5 eV (30% of r²SCAN's gap or more), so the small cell can hold forms that a film wouldn't. They were all three neutral ones whose filled level lay within 0.3 eV of the conduction edge, three of 13 from there to 0.7, and seven of nine at +1 within 0.6, but none of 13 deeper forms. With electrons kept at the defect, 39 levels moved by 0.05 eV (root mean square; 4% of that gap), and 81 formation energies by 0.06, but 20 others, in which more than five atoms move over 0.5 Å, by 0.18 (15%). At the same structures, 16 r²SCAN levels differed in VASP by 0.04 eV, and 40 formation energies by 0.07 (root mean squares; 3 and 5% of the gap). From each method's conduction edge, 29 levels lay on average 0.57 eV higher in r²SCAN than in the RPA with G₀W₀'s edge, and 0.40 higher in HSE06 (19 and 14% of G₀W₀'s gap). DD-PBE0's and HISS's differed from the RPA's by 2 and 5% of it (root mean squares), though their gaps are 17% wider. Those tests were made before the hydroxyl was searched at −1. With about twice the starts its energy stayed within 0.05 eV at 17 of 24 sites, fell at six, by up to 0.3 eV (about 25% of r²SCAN's gap), and rose at one, by 0.4. A site then also starts from the whole cell's other minima, which lowered about one in eight, by a median of 0.3 eV and up to 1.2. Others may be missed by as much. In cells eight times as large, 20 forms with two electrons trapped beside one H were relaxed again too. Five of the nine whose filled level lay over r²SCAN's conduction edge or within 0.3 eV of it gave them to the band, but none of 11 deeper ones. With their electrons kept, their levels moved by 0.05 eV (root mean square; 3% of r²SCAN's gap). With the hydroxyl, 13 r²SCAN levels differed in VASP by 0.02 eV (2% of the gap), and 11 lay on average 0.57 eV over the RPA's, HSE06's 0.36 over, DD-PBE0's 0.04 under and HISS's 0.06 over (19, 12, 1 and 2% of G₀W₀'s gap). The correction for images puts its whole charge at the H, which by a model of two point charges lowers its level by about 0.02 eV.", "lab_check": "We found no measured thermodynamic level or formation energy of this defect in an amorphous film, so those and their trends with composition are unchecked. r²SCAN and HSE06 make H a shallow donor in crystalline ZnO, In₂O₃ and β-Ga₂O₃, as H or muonium is observed to be, while DD-PBE0 and HISS put its (+1/−1) level 0.3 eV under β-Ga₂O₃'s conduction edge. In dense amorphous InGaZnO₄ each method makes the lowest H⁺ stabler than the lowest H⁻ up to the conduction edge, in all eight cells, and in HSE06 no neutral atom was stable at any of 58 sites, as measured carriers and muons imply. A hydroxyl beside two trapped electrons, which was searched after that check, is stabler than the cell's lowest H⁺ at the edge in one of them in DD-PBE0 and HISS, and in none in r²SCAN or HSE06. With no bar set, H⁻'s filled level there (at the 50 or so sites where it stood out from the valence band) was on average 27% shallower in HSE06 than a measured state that grows with H but may be OH's, and 3 to 6% deeper in HISS and DD-PBE0. Five of hydrogen's harmonic wavenumbers in crystalline ZnO and In₂O₃ were 5.3% from measured ones in r²SCAN (root mean square, with the stretches' anharmonicity taken out), which just misses our bar of 5%. HSE06's gap of amorphous InGaZnO₄ is 21% under measured ones, and DD-PBE0's and HISS's are 8 to 9% over.", "cell": {"atoms": "In28 Ga28 Zn14 O98", "side_Å": 12.98, "film's_density_g/cm³": 5.88}, "site": "cell 8, site 118, an O that was chosen at random, apart from its cell's others", "cell's_gap_eV": {"r²SCAN": 1.27, "HSE06": 2.41, "DD-PBE0": 3.39, "HISS": 3.33, "HSE06, relaxed": 2.46}, "calculated_static_permittivity_in_the_correction": 12.5, "charges": [{"charge": "+1", "starting_structures": "62, of which 14 went to another place or bonding", "hydrogen_is": "a hydroxyl", "hydrogen": [{"nearest_O_Å": 0.97, "next_O_Å": 2.11, "between_those_O_Å": 3.02, "nearest_O's_metals": "Zn at 2.04 Å (5 O), In at 2.23 Å (6 O), In at 2.38 Å (7 O)", "Bader_charge_e": 0.58}], "from_the_chosen_site_Å": 2.8, "film's_change": {"furthest_move": "O by 1.04 Å", "move_over_0.5_Å": "3 O and 1 In", "bonds_broken": "4 In–O and 1 Zn–O", "bonds_made": "2 In–O and 1 Ga–O"}, "atoms_within_3.5_Å_xyz": "H 0.00 0.00 0.00; O 0.95 -0.11 -0.18; O -2.02 0.44 -0.42; O -0.55 -2.41 0.01; O -1.09 -0.01 2.27; In -1.30 -1.40 -1.67; O 0.29 2.56 0.51; In 2.07 1.35 1.08; In 1.46 -2.09 1.02; In -1.55 1.90 1.24; Zn 1.86 -0.54 -1.95; O 1.81 -0.35 2.37; In 0.75 2.45 -1.61; O 0.61 -1.95 -2.49; In -1.73 -2.22 1.67; O 2.64 1.87 -0.88; O 1.01 1.00 -3.13", "H's_wavenumbers_cm⁻¹": [3622, 918, 654], "formation_energy_eV": {"r²SCAN": -0.72, "HSE06": -0.51, "DD-PBE0": -0.1, "HISS": -0.12, "HSE06, relaxed": -0.47}, "of_which_the_images'_correction_in_r²SCAN_eV": 0.1, "a_lower_form_one_hop_away": {"hop": "the proton moves to another O", "barrier_in_r²SCAN_eV": 0.78, "formation_energy_eV": {"r²SCAN": -0.78, "HSE06": -0.59, "DD-PBE0": -0.2, "HISS": -0.26, "HSE06, relaxed": -0.56}}, "to_add_for_a_free_energy_eV": {"for its H, against 0.05 bar of H₂": {"100 °C": 0.44}}}, {"charge": "0", "searched_without": "any start from the hydroxyl beside trapped electrons, which with one electron may be a form too, and the lowest", "starting_structures": "2, of which 2 gave electrons to the conduction band", "no_form": "r²SCAN found none here, and the hybrids weren't tried."}, {"charge": "−1", "searched_as": "H⁻ on metal", "starting_structures": "45, of which 19 gave electrons to the conduction band and 4 went to another place or bonding", "hydrogen_is": "H on metal", "hydrogen": [{"nearest_O_Å": 2.45, "its_metals": "Zn at 1.91 Å (4 O), In at 1.93 Å (5 O), In at 2.08 Å (6 O)", "Bader_charge_e": -0.48}], "from_the_chosen_site_Å": 2.14, "film's_change": {"furthest_move": "O by 1.48 Å", "move_over_0.5_Å": "6 O", "bonds_broken": "4 In–O and 2 Zn–O", "bonds_made": "1 In–O, 1 Ga–O and 1 Zn–O"}, "atoms_within_3.5_Å_xyz": "H 0.00 0.00 0.00; Zn 0.51 -0.38 -1.81; In 0.62 1.54 0.99; In 0.07 -1.82 1.00; O 0.35 -0.07 2.42; O 1.30 -1.96 -0.74; O -1.13 0.59 -2.16; O 1.15 2.10 -0.97; O -1.86 -1.96 -0.24; O -1.18 2.76 0.50; In -0.80 2.63 -1.65; In -2.73 -0.65 -1.73; O 2.58 1.30 1.74; O -2.54 0.27 2.21", "H's_wavenumbers_cm⁻¹": [1299, 1074, 673], "highest_filled_Kohn–Sham_level_with_over_8%_on_H,_where_near_or_over_the_valence_edge_eV": {"r²SCAN": -0.86, "HSE06": -1.74, "DD-PBE0": -2.66, "HISS": -2.49, "HSE06, relaxed": -1.8}, "formation_energy_eV": {"r²SCAN": 1.86, "HSE06": 1.66, "DD-PBE0": 1.24, "HISS": 1.31, "HSE06, relaxed": 1.63}, "of_which_the_images'_correction_in_r²SCAN_eV": 0.1}, {"charge": "−1", "searched_as": "a hydroxyl beside two trapped electrons", "starting_structures": "95, of which 3 trapped their charge elsewhere in the film, 61 gave electrons to the conduction band and 11 went to another place or bonding. The structure given was relaxed from a minimum of another search in this cell", "hydrogen_is": "a hydroxyl", "hydrogen": [{"nearest_O_Å": 0.967, "next_O_Å": 2.32, "between_those_O_Å": 2.73, "nearest_O's_metals": "Zn at 1.99 Å (5 O), In at 2.25 Å (6 O), In at 2.31 Å (6 O)", "Bader_charge_e": 0.56}], "trapped_electrons": {"of_the_highest_filled_level": "In with 3 O has 24% (and gains 0.71 e), In with 5 O has 13% (and gains 0.36 e)", "closest_of_those_metals": "In–In at 2.84 Å, against 3.10 in the perfect film"}, "from_the_chosen_site_Å": 2.73, "film's_change": {"furthest_move": "O by 2.06 Å", "move_over_0.5_Å": "3 O and 1 Ga", "bonds_broken": "2 In–O", "bonds_made": "1 Ga–O"}, "atoms_within_3.5_Å_xyz": "H 0.00 0.00 0.00; O 0.14 0.18 -0.94; O -0.80 -2.18 0.07; In -1.67 -1.01 -1.51; O -2.48 0.64 -0.29; O 1.53 -0.22 2.14; Zn 1.72 -0.47 -1.95; O 0.09 2.62 0.64; O -1.33 0.10 2.36; In 1.21 -2.13 1.16; In 1.94 1.62 1.22; In 0.48 2.39 -1.54; In -1.78 1.96 1.32; O 2.39 1.89 -0.80; O 2.42 -2.04 -0.59; In -2.10 -2.06 1.89", "H's_wavenumbers_cm⁻¹": [3694, 848, 751], "trapped_electrons'_Kohn–Sham_level_eV": {"r²SCAN": -0.45, "HSE06": -1.04, "DD-PBE0": -1.91, "HISS": -1.58, "HSE06, relaxed": -1.08}, "formation_energy_eV": {"r²SCAN": 1.06, "HSE06": 0.88, "DD-PBE0": 0.51, "HISS": 0.76, "HSE06, relaxed": 0.86}, "of_which_the_images'_correction_in_r²SCAN_eV": 0.09, "to_add_for_a_free_energy_eV": {"for its H, against 0.05 bar of H₂": {"100 °C": 0.44}}, "relaxed_at_+1,_in_r²SCAN_at_the_lower_cutoff": {"over_the_form_given_at_+1_eV": 1.36, "film's_furthest_atom_from_its_first_place_Å": 1.76}}], "level_(+1/−1)_from_the_conduction_edge_eV": {"r²SCAN": 0.89, "HSE06": 0.7, "DD-PBE0": 0.3, "HISS": 0.44, "HSE06, relaxed": 0.67}, "that_level_with_each_form_at_−1_eV": {"searched as H⁻ on metal": {"r²SCAN": 1.29, "HSE06": 1.09, "DD-PBE0": 0.67, "HISS": 0.72, "HSE06, relaxed": 1.05}, "searched as a hydroxyl beside two trapped electrons": {"r²SCAN": 0.89, "HSE06": 0.7, "DD-PBE0": 0.3, "HISS": 0.44, "HSE06, relaxed": 0.67}}, "that_level_with_the_lower_forms_one_hop_away_eV": {"r²SCAN": 0.92, "HSE06": 0.74, "DD-PBE0": 0.35, "HISS": 0.51, "HSE06, relaxed": 0.71}, "stable_charge_at_the_conduction_edge,_before_any_hop": {"r²SCAN": "+1", "HSE06": "+1", "DD-PBE0": "+1", "HISS": "+1", "HSE06, relaxed": "+1"}, "those_methods_agree_on_it": true, "repeats": [{"method": "Exact exchange with RPA correlation in our DFT code, on r²SCAN's orbitals, with a screening cutoff of 200 eV and at the same k-point and structures. The program warns of so coarse a mesh, but in one InGaZnO₄ cell a 2×2×2 one moved a level and two barriers by under 0.01 eV (about 1% of a barrier). The gap and the edge are G₀W₀'s, on r²SCAN, with a 2×2×2 mesh and a screening cutoff of 100 eV, and the images' correction is r²SCAN's.", "cell's_gap_eV": 2.9, "level_(+1/−1)_with_the_first_form_at_−1,_from_the_conduction_edge_eV": 0.62}], "notes": ["At charge +1, the film doesn't go back once the defect is undone, but in r²SCAN stays 0.11 eV over where it began.", "In the second form at −1, the film doesn't go back once the defect is undone, but in r²SCAN stays 1.30 eV over where it began."], "note_on_the_runs": "A run of rough relaxations has up to four, with the time of all and the steps of the longest.", "run_times": ["rough r²SCAN relaxations of a search, in our DFT code, 33 runs (168 to 169 atoms): 38 to 497 s each on 8 vCPUs (AMD EPYC).", "relaxations with a learned potential, and not DFT, 2 runs (169 atoms): 7 to 8 s each on one shared H100.", "r²SCAN relaxation and single point, in our DFT code, 7 runs (168 to 169 atoms): 166 to 265 s each on 8 vCPUs (AMD EPYC).", "single points in HSE06, DD-PBE0, HISS, with the search for lower states, in our DFT code, 3 runs (168 to 169 atoms): 41 to 47 s each on one H200.", "HSE06 relaxation and single point, in our DFT code, 3 runs (168 to 169 atoms): 23 to 32 s each on one H200.", "r²SCAN force constants by finite differences, in our DFT code, 3 runs (169 atoms): 221 to 555 s each on 8 vCPUs (AMD EPYC).", "the molecule H₂ in each method, in our DFT code (2 atoms): 50 s on one H200.", "rough r²SCAN relaxations of a search, in our DFT code, 27 runs (168 to 169 atoms): 140 to 3,276 s each on 4 vCPUs (AMD EPYC, Intel Xeon).", "single points in HSE06, DD-PBE0, HISS, with the search for lower states, in our DFT code (169 atoms): 43 s on one H100.", "HSE06 relaxation and single point, in our DFT code (169 atoms): 33 s on one H100.", "single point with r²SCAN, then GW, in our DFT code (168 atoms): 37 s on one H200.", "single point with r²SCAN, then the RPA, in our DFT code, 2 runs (169 atoms): 97 s each on one H200.", "single points in r²SCAN, HSE06, DD-PBE0, HISS, with the search for lower states, in our DFT code (168 atoms): 121 s on one H200.", "single points in HSE06, with the search for lower states, in our DFT code (168 atoms): 41 s on one H200."]}